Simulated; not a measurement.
{"formula": "BaCo3V2O8(OH)2", "space_group": "R-3m", "property": "electronic permittivity and Born charges", "method": {"name": "HSE06 perturbation theory, with the ions held, on the structure from r²SCAN+U (U = 2.3 eV on Co and 1 eV on V), in its magnetic order and averaged over that order's domains", "program": "dft", "known_error": "In our tests of HSE06 on 15 magnetic insulators, beside four in which it gave no value or didn't finish, the electronic permittivity was typically 6% from the measured one, and no crystal's mean error was much over 10%, except in two compounds of Eu, whose values were 20 and 51% too high, but no tested crystal was molecular or hydrogen-bonded."}, "notes": ["The indices and the reflectance, at normal incidence, hold well below the gap and above the vibrations, and the polarisability is by Clausius and Mossotti's relation. A single permittivity is a mean over directions, and the single index and the reflectance follow from the mean electronic permittivity. The principal indices are listed lowest first, and the birefringence is their spread.", "Tensors have x along a and y in the plane of a and b, and a Born tensor is that of the atom at its site's listed position, with a row for each direction of the field. An element's sites are numbered in the structure's order.", "The structure's stability wasn't tested in HSE06.", "The remaining notes are on the crystal's structure and ground state.", "In our tests on oxides, the gap in r²SCAN with a U missed measured ones by 0.5 eV on average, and was about as often too wide as too narrow.", "r²SCAN+U can choose the wrong magnetic order, or give one to a crystal that really has none."], "values": {"electronic_permittivity": 3.82, "refractive_index": 1.96, "principal_refractive_indices": [1.955, 1.956, 1.956], "birefringence": 0.001, "reflectance_below_the_gap": 0.105, "electronic_polarisability_Å3_per_formula_unit": 24.6, "electronic_permittivity_tensor": [[3.83, 0, 0], [0, 3.83, 0], [0, 0, 3.82]], "born_charges_e": [{"site": "Ba", "mean": 2.83, "tensor": [[2.78, 0, 0], [0, 2.78, 0], [0, 0, 2.94]]}, {"site": "Co", "mean": 2.3, "tensor": [[2.85, 0, 0], [0, 2.05, 0.57], [0, 0.08, 2.0]]}, {"site": "V", "mean": 3.86, "tensor": [[3.89, 0, 0], [0, 3.89, 0], [0, 0, 3.79]]}, {"site": "O1", "mean": -1.74, "tensor": [[-1.58, 0, 0], [0, -1.58, 0], [0, 0, -2.05]]}, {"site": "O2", "mean": -1.84, "tensor": [[-0.84, 0, 0], [0, -0.84, 0], [0, 0, -3.83]]}, {"site": "O3", "mean": -2.0, "tensor": [[-2.83, 0.98, 0.73], [0.98, -1.7, -0.42], [0.63, -0.36, -1.46]]}, {"site": "H", "mean": 0.85, "tensor": [[0.28, 0, 0], [0, 0.28, 0], [0, 0, 2.0]]}]}, "structure": {"cell": {"a": 5.911, "c": 21.1}, "sites": [["Ba", "3a", 0, 0, 0], ["Co", "9d", 0.5, 0, 0.5], ["V", "6c", 0, 0, 0.4134], ["O", "6c", 0, 0, 0.2126], ["O", "6c", 0, 0, 0.3345], ["O", "18h", 0.162, 0.838, 0.5612], ["H", "6c", 0, 0, 0.2596]], "relaxed_in": "r²SCAN+U (U = 2.3 eV on Co and 1 eV on V)", "starting_structure": "a measured one from the Crystallography Open Database"}, "ground_state": {"method": "r²SCAN+U", "program": "dft", "energy_above_hull_meV_per_atom": 0, "magnetic_order": "antiferromagnetic"}, "run_times": {"this_property": ["HSE06 single point (36 atoms, 18 k-points, spin-polarised): 2.8 h on 16 vCPUs (AMD EPYC).", "HSE06 DFPT permittivity and Born charges with their ground state (36 atoms, 18 k-points, spin-polarised): 2.7 h on 32 vCPUs (AMD EPYC).", "Together these used 131 vCPU-hours."]}}